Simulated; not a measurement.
{"formula": "Mg2B24C", "space_group": "P-4n2", "property": "Seebeck coefficient against doping and temperature", "of": {"carriers": "electrons"}, "method": {"name": "Boltzmann equation at a constant relaxation time, on HSE06's bands with spin–orbit coupling, as our own script fitted them to its levels and r²SCAN's", "program": "The DFT code and BoltzTraP2 26.3.1", "known_error": "In our only tests with gaps over 1 eV in r²SCAN, on three oxides and TiCoSb, whose gaps reach 2.2 eV, it fell short of all 14 measured coefficients, typically by a third. Our checks add no k-points between the lines that a note describes, so a value can occasionally be off by several times what they show, above all where many bands cross near an edge, as in a supercell."}, "notes": ["Each mass is that of one parabolic band with as many electrons and the same conductivity or Seebeck coefficient.", "The values without an axis are for grains of all orientations side by side.", "While one sign of carrier conducts, the coefficient depends on how the relaxation time changes with energy, and not on its length. The second set of values has scattering in proportion to the density of states, which in doped crystals missed measurements by more, nearly always falling short, and sometimes had the wrong sign.", "Doping only moves the Fermi level in the static crystal's bands, which is crude at 10²¹ per cm³. Phonon drag and polarons are left out, and whether the crystal can be so doped or so heated isn't calculated.", "The remaining notes are on the crystal's structure and ground state.", "The gap in r²SCAN is typically 20 to 30% too narrow, by our tests."], "structure": {"cell": {"a": 8.947, "c": 5.077}, "sites": [["Mg", "2a", 0, 0, 0], ["Mg", "2c", 0, 0.5, 0.25], ["B", "8i", 0.0778, 0.2407, 0.9153], ["B", "8i", 0.0797, 0.3252, 0.5985], ["B", "8i", 0.0926, 0.7692, 0.0874], ["B", "8i", 0.0985, 0.6938, 0.4164], ["B", "8i", 0.116, 0.1283, 0.6245], ["B", "8i", 0.2354, 0.2514, 0.4149], ["C", "2b", 0, 0, 0.5]], "relaxed_in": "r²SCAN", "starting_structure": "a calculated one from the Materials Project"}, "values": {"net_doping_per_cm3": [1e+18, 1e+19, 1e+20, 1e+21], "seebeck_coefficient_microvolt_per_K": {"300 K": [-448, -254, -100, -35], "600 K": [-554, -358, -180, -71], "900 K": [-624, -427, -240, -104]}, "seebeck_coefficient_with_scattering_by_density_of_states_microvolt_per_K": {"300 K": [-396, -204, -52, 6], "600 K": [-483, -287, -109, 1], "900 K": [-540, -342, -155, -15]}, "seebeck_coefficient_by_axis_microvolt_per_K": {"a": {"300 K": [-449, -256, -101, -33], "600 K": [-554, -358, -180, -70], "900 K": [-625, -428, -241, -108]}, "c": {"300 K": [-447, -254, -100, -37], "600 K": [-553, -357, -180, -71], "900 K": [-624, -426, -240, -101]}}, "conductivity_over_relaxation_time_1e18_per_ohm_m_s": {"300 K": [0.067, 0.66, 6.1, 44], "600 K": [0.061, 0.6, 5.7, 41], "900 K": [0.053, 0.53, 5.1, 37]}, "conductivity_over_relaxation_time_by_axis_1e18_per_ohm_m_s": {"a": {"300 K": [0.048, 0.48, 4.4, 31], "600 K": [0.044, 0.44, 4.1, 29], "900 K": [0.039, 0.38, 3.7, 27]}, "c": {"300 K": [0.1, 1.0, 9.6, 69], "600 K": [0.095, 0.94, 8.9, 65], "900 K": [0.083, 0.83, 7.9, 58]}}, "fermi_level_above_the_conduction_band_bottom_eV": {"300 K": [-0.07, 0.0, 0.1, 0.35], "600 K": [-0.2, -0.08, 0.07, 0.33], "900 K": [-0.36, -0.18, 0.02, 0.3]}, "conductivity_mass_in_electron_masses": {"300 K": [0.42, 0.42, 0.46, 0.65], "600 K": [0.46, 0.47, 0.49, 0.68], "900 K": [0.53, 0.53, 0.55, 0.75]}, "seebeck_mass_in_electron_masses": {"300 K": [0.7, 0.7, 0.78, 1.2], "600 K": [0.8, 0.8, 0.87, 1.2], "900 K": [0.92, 0.92, 0.97, 1.3]}, "highest_power_factor_over_relaxation_time_1e10_W_per_m_K2_s": {"300 K": 6.4, "600 K": 22, "900 K": 41}, "doping_at_that_power_factor_per_cm3": {"300 K": 2e+20, "600 K": 4e+20, "900 K": 7e+20}, "seebeck_coefficient_at_that_power_factor_microvolt_per_K": {"300 K": -72, "600 K": -104, "900 K": -120}, "with_a_coefficient_of_at_least_100_microvolt_per_K": {"highest_power_factor_over_relaxation_time_1e10_W_per_m_K2_s": {"300 K": 6.2}, "doping_at_that_power_factor_per_cm3": {"300 K": 1e+20}, "seebeck_coefficient_at_that_power_factor_microvolt_per_K": {"300 K": -100}}, "gap_of_these_bands_eV": 3.39}, "ground_state": {"method": "r²SCAN", "program": "dft", "energy_above_hull_meV_per_atom": 0, "magnetic_order": "none"}, "notes_on_the_results": {"notes": ["The bands are r²SCAN's, corrected by a fit to HSE06's own levels at 35 k-points. Near the edges the fit misses a point that is left out of it by about 7 meV, on average.", "The bands have a gap of 3.39 eV, against a gap of 2.74 eV in r²SCAN with spin–orbit coupling.", "Within 0.3 eV of their bottom, the conduction bands have minima at A (one valley, shared by 2 bands), at A (one valley, 0.12 eV higher) and at A (one valley, 0.26 eV higher). Valleys with a barrier of under 15 meV between them count as one. Where two bands cross, the interpolation can make the crossing look like a valley.", "The sums count the calculated bands' states within 1.2 eV of the band edges, with BoltzTraP2's limit on the Fermi function's argument (fd._FD_XMAX) set to 60. For the second set, our script finds the mean squared velocity at each energy in bins of 0.005 meV, on up to eight randomly shifted k-meshes.", "BoltzTraP2 interpolated the bands from 274 k-points that symmetry leaves distinct, and misses further points near the edges by about 1 meV. The crystal's lattice planes lie up to 8.9 Å apart, so each k-point near a band edge was put on a line of 12 across the zone, at right angles to those planes. As a check, the sums were repeated with lines of half as many, with other random shifts. That changes the given tables of Seebeck coefficients and conductivities by 1% or less, with a coefficient's size taken as at least 86 μV/K and at most 500.", "The highest power factor is sought among the dopings of 10¹⁷ to 10²¹ per cm³ that give the coefficient the carriers' own sign, and leave the Fermi level within 0.5 eV of the gap. At 300 K its coefficient is under 100 μV/K in size, so the carriers' own conduction of heat would leave a poor thermoelectric."]}, "run_times": {"this_property": ["r²SCAN+SOC single point with band energies, 4 runs (54 atoms, 24 k-points): from 25 s (bands at 5 k-points) to 1.7 min (bands at 68 k-points) on 16 vCPUs (AMD EPYC), summing to 4.4 min.", "Gaussian-process model of a hybrid's correction to the bands, 3 runs: 1 to 2 s each on 4 vCPUs (AMD EPYC), summing to 4 s.", "HSE06+SOC single point with band energies, 3 runs (54 atoms, 8 k-points, light settings): from 3.1 min (bands at 9 k-points) to 3.5 min (bands at 12 k-points) on 32 vCPUs (AMD EPYC), summing to 9.8 min.", "r²SCAN+SOC single point with band energies, 3 runs (54 atoms, 24 k-points, bands at 55 k-points): 2.2 to 2.3 min each on 16 vCPUs (Intel Xeon), summing to 6.8 min.", "BoltzTraP2, band interpolation and Boltzmann transport, 2 runs (54 atoms, 18 bands): 12 s (274 irreducible k-points) and 12 s (209 irreducible k-points) on 4 vCPUs (AMD EPYC).", "BoltzTraP2, band interpolation and search for valleys (54 atoms, 18 bands, 115 irreducible k-points): 2 s on 4 vCPUs (AMD EPYC).", "Together these used 8.2 vCPU-hours."]}}